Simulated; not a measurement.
{"formula": "Cs3AuF2", "space_group": "Pmc2_1", "property": "spin–orbit splittings at the band edges", "method": {"name": "r²SCAN with spin–orbit coupling", "program": "dft", "known_error": "In our tests on 11 semiconductors with no atom heavier than tellurium, r²SCAN's split-off energies were typically 5% under the measured ones (in Carrier and Wei, arXiv:cond-mat/0403409), while its gaps are usually too narrow, and its spin splittings have had only one test against measurement (Sakano et al., arXiv:1205.3005)."}, "notes": ["The bands, and so the gap, were made self-consistent with spin–orbit coupling, with no atom moved.", "Coordinates of k are in the reciprocal axes of the conventional cell.", "The remaining notes are on the crystal's structure and ground state.", "In our tests on compounds of Rh, Ir, Pd, Pt or Au with oxygen or a halogen, the gap in r²SCAN+rVV10 was typically 30 to 50% narrower than HSE06's, which may itself be too wide.", "With spin–orbit coupling a gap in r²SCAN+rVV10 is usually too narrow, so it needn't be nearer the real one than the gap without."], "values": {"r²SCAN_gap_without_the_coupling_eV": 2.77, "r²SCAN_gap_with_the_coupling_eV": 2.66, "valence_top_at": "zone-boundary point k = (0.5, 0, 0)", "conduction_bottom_at": "zone-boundary point k = (0.5, 0.5, 0)", "valence_spin_splitting_meV": 0, "valence_spin_splitting_coefficient_α_eV_Å": "under 0.05", "conduction_spin_splitting_meV": 0, "conduction_spin_splitting_coefficient_α_eV_Å": 0.15}, "structure": {"cell": {"a": 4.072, "b": 12.501, "c": 7.431}, "sites": [["Cs", "2a", 0, 0.0894, 0], ["Cs", "2a", 0, 0.3167, 0.3502], ["Cs", "2b", 0.5, 0.4038, 0.8523], ["Au", "2b", 0.5, 0.1405, 0.6127], ["F", "2a", 0, 0.4973, 0.5992], ["F", "2b", 0.5, 0.2383, 0.1133]], "relaxed_in": "r²SCAN+rVV10", "starting_structure": "a calculated one from the Alexandria database"}, "ground_state": {"method": "r²SCAN+rVV10", "program": "dft", "energy_above_hull_meV_per_atom": 56, "magnetic_order": "none"}, "notes_on_the_results": {"notes": ["Without the coupling, neither edge is a threefold level that lies clear of the other bands, so no split-off energy is given.", "Spins at the valence edge: the band's two branches lie within 1 meV of each other. Near the zone-boundary point k = (0.5, 0, 0) they have no splitting that is linear in k, or one with a coefficient under 0.05 eV Å. The fit gives about 0.035, which is too small to be resolved here.", "Spins at the conduction edge: the band's two branches lie within 1 meV of each other. Near the zone-boundary point k = (0.5, 0.5, 0) they part by 2αk, with a linear coefficient α of 0.15 eV Å along [1 0 0] and next to nothing across it. The spins keep mostly to one axis, along [0 1 0]. Their component along it makes up 100% of their squared length, with each direction of k weighted by its splitting squared. Rashba's pattern makes up 53% of the spins' squared length, with the same weights."]}, "run_times": {"this_property": ["r²SCAN single point, 2 runs (12 atoms): 22 s (24 k-points) and 47 s (135 k-points) on 4 vCPUs (Intel Xeon).", "r²SCAN single point with band energies (12 atoms, 24 k-points, bands at 68 k-points): 19 s on 16 vCPUs (Intel Xeon).", "r²SCAN single point with band energies, 2 runs (12 atoms, 24 k-points): 29 s (bands at 13 k-points) and 42 s (bands at 31 k-points) on 4 vCPUs (Intel Xeon).", "r²SCAN+SOC single point with band energies (12 atoms, 24 k-points, with a search for the band edges over many further k-points): 2.5 min on 16 vCPUs (Intel Xeon).", "Together these used 54 vCPU-minutes."]}}